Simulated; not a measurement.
{"material": "amorphous Ta₉₄Ga₆ oxide", "family": "optical oxide films and glasses", "design": {"base": "Ta", "second": "Ga", "second_percent": 6, "third": null, "third_percent": 0, "fourth": null, "fourth_percent": 0}, "nominal_atomic_percent": {"Ga": 1.74, "O": 70.93, "Ta": 27.33}, "method": "The learned potential PET-MAD-S 1.6 cooled 6 melts of about 102 atoms (starting temperature 4200 to 4500 K) at 92 to 99 K/ps, with its pressure corrected to DFT's, to 45% of their starting temperature, and then to 300 K in a few ps. r²SCAN+rVV10 then relaxed each glass's atoms and volume at 0 K. Springs kept the hot anions from pairing. So fast a quench leaves more disorder than a real glass has, and the composition may really crystallise or unmix. VASP then calculated the cells in r²SCAN+rVV10 at one k-point, without spin. A cell counts as relaxed if no force is over 0.15 eV/Å. A learned potential proposes how the ions follow a strain or a field, and directions in which it slides are pinned. That can leave one cell's modulus a fifth too high. The moduli are Voigt's averages, an upper bound. Neighbours are counted within 1.32 times the cation's usual distance to its three nearest anions, and their means are over the cations. The mean bond length averages each kind of bond's median. The formation energy is from the elements' crystals and molecules, whose runs had their own cutoff and k-meshes, with no correction. The electrons' responses are plain r²SCAN's. The spectrum is of independent electrons on a finer mesh, with the empty bands raised by HSE06's shift. Tauc's line is fitted where α is 30,000 to 200,000 per cm, and no gap is given where it ends well below the cells' lowest transitions. The index is at 633 nm, from ε∞ in a finite field, with that spectrum's dispersion.", "check_against_measurements": {"summary": "Against measurements on dense films and bulk glasses of oxides and oxynitrides, this method's mean error, and its root-mean-square error in a change, were: density 1% low and 5% (45 cases); Young's modulus 18% low and 21% (29 cases); index 1% high and 3% (34 cases); dielectric constant κ 3% low and 37% (76 cases); Tauc gap 13% low and 23% (31 cases, and 1 with no value). Over amorphous materials of all sorts, they were 1% high and 2% for 50 bond lengths, and 1% high and 13% for 53 coordination numbers. No formation energy or thermal conductivity was compared.", "properties": {"density": {"bar": "met", "least_change_taken_as_resolved": "12%"}, "Young's modulus": {"bar": "missed, with an error in a change of 21% (23% among films), against a bar of 11% and 64% for predicting no change", "least_change_taken_as_resolved": "26%"}, "refractive index": {"bar": "missed, with an error in a change of 4.1% among films, against a bar of 3.5% and 19% for predicting no change", "least_change_taken_as_resolved": "7%"}, "dielectric constant κ": {"bar": "missed, with an error in a change of 37% (45% among films), against a bar of 15% and 90% for predicting no change", "least_change_taken_as_resolved": "57%"}, "Tauc gap": {"bar": "missed, with an error in a change of 23%, against a bar of 9% and 39% for predicting no change", "least_change_taken_as_resolved": "26%"}, "mean bond length": {"bar": "missed, with an error in a change of 2.7% among films, against a bar of 2% and 22% for predicting no change", "least_change_taken_as_resolved": "4%"}, "mean coordination number": {"bar": "missed, with an error in a change of 13% (15% among films), against a bar of 10% and 69% for predicting no change", "least_change_taken_as_resolved": "17%"}}}, "density_g_per_cm3": {"mean": 7.124, "standard_error": 0.134, "cells": 6}, "youngs_modulus_gpa": {"mean": 86.644, "standard_error": 8.617, "cells": 6}, "refractive_index": {"mean": 2.064, "standard_error": 0.034, "cells": 4}, "static_dielectric_constant": {"mean": 18.113, "standard_error": 1.831, "cells": 4}, "tauc_gap_ev": {"mean": 4.605, "standard_error": 0.072, "cells": 4}, "mean_coordination": {"mean": 5.444, "standard_error": 0.046, "cells": 6}, "mean_bond_length_angstrom": {"mean": 1.942, "standard_error": 0.003, "cells": 6}, "formation_energy_ev_per_atom": {"mean": -2.968, "standard_error": 0.013, "cells": 6}, "reuss_lower_bound_on_youngs_modulus_gpa": 79.034, "neighbours": {"Ga": {"O": {"number": 4.091, "median_distance_angstrom": 1.847}}, "O": {"Ga": {"number": 0.104, "median_distance_angstrom": 1.847}, "Ta": {"number": 2.129, "median_distance_angstrom": 1.946}}, "Ta": {"O": {"number": 5.533, "median_distance_angstrom": 1.946}}}, "spectrum": {"note": "Near and below the gap it includes the defect states that so fast a quench leaves.", "photon_energy_ev": [3.6, 4.1, 4.6, 5.1, 5.6, 6.1, 6.6, 7.1, 7.6], "epsilon_2": [0.0, 0.0, 0.039, 0.611, 2.429, 4.533, 5.468, 5.451, 4.924]}, "notes_on_the_results": {"remarks": ["HSE06's highest filled and lowest empty levels at Γ, which may be a defect's, lie 4.63, 4.46, 4.47, 4.74 eV apart in the cells. It puts the six levels on each side of the gap 1.05 eV further apart, on average, than r²SCAN does.", "Tauc's line is fitted to the cells' mean r²SCAN spectrum of independent electrons, raised by that much, where α is 30,000 to 200,000 cm⁻¹. α first reaches 10,000 cm⁻¹ at 4.75 eV and 100,000 cm⁻¹ at 5.25 eV.", "The cells' own indices are 2.017, 2.138, 2.103, 1.995, and those cells' mean density is 7.132 g/cm³."]}, "run_times": ["melt and quench on the learned potential PET-MAD-S 1.6 (with VASP's single points, to correct its pressure), 6 runs (97 to 103 atoms): 5,854 to 8,762 s each on 4 vCPUs (Intel Xeon).", "r²SCAN+rVV10 relaxation in VASP, 6 runs (97 to 103 atoms): 805 to 3,330 s each on 16 vCPUs (AMD EPYC, Intel Xeon).", "r²SCAN response to a field in VASP, 4 runs (97 to 103 atoms): 1,233 to 3,570 s each on 16 vCPUs (AMD EPYC, Intel Xeon).", "r²SCAN+rVV10 force constants in VASP, 4 runs (97 to 103 atoms): 964 to 1,588 s each on 16 vCPUs (AMD EPYC, Intel Xeon).", "r²SCAN+rVV10 elastic constants in VASP, 6 runs (97 to 103 atoms): 1,588 to 2,527 s each on 16 vCPUs (AMD EPYC, Intel Xeon).", "HSE06 levels in VASP, 4 runs (97 to 103 atoms): 245 to 421 s each on 16 vCPUs (AMD EPYC).", "r²SCAN optical spectrum in VASP, 4 runs (97 to 103 atoms): 574 to 1,198 s each on 16 vCPUs (AMD EPYC, Intel Xeon).", "r²SCAN response to a field in VASP (again, by damped steps, as the Born charges had missed their sum rule) (103 atoms): 4,244 s on 16 vCPUs (AMD EPYC)."]}